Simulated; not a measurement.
{"formula": "MgZrIrPt", "space_group": "I-4m2", "property": "Mössbauer parameters", "of": {"nucleus": "193Ir"}, "method": {"name": "r²SCAN", "program": "dft", "known_error": "These runs use's own PAW data, which differ from the ground state's."}, "notes": ["Spin–orbit coupling is left out, which can move the gradients at and beside Ir and Pt. In our tests it moved some heavy elements' by next to nothing, and Bi's in Bi₂Se₃ by over half."], "structure": {"cell": {"a": 4.306, "c": 7.179}, "sites": [["Mg", "2a", 0, 0, 0], ["Zr", "2b", 0, 0, 0.5], ["Ir", "2c", 0, 0.5, 0.25], ["Pt", "2d", 0, 0.5, 0.75]], "relaxed_in": "r²SCAN", "starting_structure": "a calculated one from the Alexandria database"}, "values": {"sites": {"Ir": {"isomer_shift_mm_per_s": 0.74, "quadrupole_splitting_mm_per_s": 0.58, "Vzz_1e21_V_per_m2": 3.74, "asymmetry": 0, "Vzz_axis": "along c"}}}, "ground_state": {"method": "r²SCAN", "program": "dft", "energy_above_hull_meV_per_atom": 30, "magnetic_order": "none"}, "notes_on_the_results": {"notes": ["The parameters are for atoms at rest. Velocities are for the γ ray of 73 keV. The splitting has the sign of eQVzz, for the ground level's tabulated quadrupole moment Q of +751 mb (Stone, IAEA, INDC(NDS)-0833, 2021).", "By Löwdin's projections in the DFT code, Ir's d orbitals hold 8.25 electrons, and dxy + dx²−y² − (dxz + dyz)/2 − dz² is −0.09, with z along the axis of Vzz. These counts move charge from anions to cations, so they compare only between sites with like neighbours, and to about 0.03 electron. A positive imbalance makes Vzz more positive, but uneven p orbitals, which aren't counted, often outweigh it.", "The isomer shift is against Ir metal, from the density at the nucleus by a straight line that is fitted to the measured shifts of 7 sites. So few sites make the known error itself unsure, and five of them are complex ions, which we calculated in salts of our own choice."]}, "run_times": {"this_property": ["r²SCAN single point with electric field gradients (4 atoms, 16,000 k-points): 3.0 min on 4 vCPUs (Intel Xeon).", "r²SCAN single point with electric field gradients on a coarser k-mesh as a check (4 atoms, 19×19×19 k-mesh): 35 s on 4 vCPUs (Intel Xeon).", "r²SCAN single point (4 atoms, 3,456 k-points): 35 s on 4 vCPUs (AMD EPYC).", "Together these used 17 vCPU-minutes."]}}